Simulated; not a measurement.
{"material": "GaSb/ZnTe on InP₀.₅₆₂₅Sb₀.₄₃₇₅(110)", "family": "junctions between semiconductors of different families", "design": {"substrate": "InP0.5625Sb0.4375", "face": "110", "first": "GaSb", "second": "ZnTe"}, "junction": "GaSb/ZnTe on InP₀.₅₆₂₅Sb₀.₄₃₇₅(110)", "substrate": "InP0.5625Sb0.4375", "face": "110", "method": "VASP. Each layer is strained to the substrate's lattice and relaxed in r²SCAN+rVV10. Its band edges are HSE06's, plus the shift that spin–orbit coupling gives the valence edge in r²SCAN. A superlattice of the two, relaxed in r²SCAN, lines them up. An alloy's conduction edge is the centre of its lowest unfolded valley.", "check_against_measurements": {"summary": "Against 14 measured junctions between families, the barrier for holes missed by 0.38 eV on average and by up to 0.75. Ten have germanium or its tin alloy as one side, six of them from one laboratory, and all ten steps came out too large in size. Only two join a III–V to a II–VI, and both came out about 0.2 eV too small. The other two, with silicon and copper chloride, came out 0.6 eV too small, and silicon-rich layers were left out of these rules after that was seen. Ten were measured on (001), where the offset depends on the interface's make-up, and all were calculated on (110). Barriers for electrons missed by 0.34 on average, their changes were no better than predicting none, and the gaps weren't scored.", "properties": {"barrier for holes": {"bar": "missed, with values 0.38 eV off on average against a bar of 0.34, though its error in a change is 0.17 where predicting no change has 0.49", "least_change_taken_as_resolved": "0.65 eV"}}, "failed": {"barrier for electrons": "an error in a change of 0.34 eV, against a bar of 0.17 and 0.33 for predicting no change"}}, "limits": "The atoms are at rest and the interfaces abrupt. Each layer is taken as coherent and uniform, whether or not it could be grown so. This method's gaps are mostly too small, by up to about 0.3 eV in cubic III–V compounds, 0.5 in cubic II–VI ones and 0.9 in ZnO, so it can close a narrow gap that is really open. Real interfaces between families mix and dope each other, which is left out.", "definition": "A barrier is the step in energy that a carrier meets in passing from the first layer into the second, as the mean of the superlattice's two interfaces. For electrons it is the second layer's conduction edge less the first's, and for holes the first layer's valence edge less the second's.", "barriers_eV": {"HSE06": {"electrons": 0.629, "holes": 0.821}, "HSE06 with spin–orbit coupling": {"electrons": 0.629, "holes": 0.774}}, "alignment_as_calculated": "of type I, with both carriers in the first layer, though its smaller barrier is near enough to zero for the method's error to change the type", "first_layer": {"material": "GaSb", "cell": "four atoms", "unstrained_a_by_Vegards_law_A": 6.109, "mean_strain_in_plane_percent": 0.93, "strain_along_growth_axis_percent": -0.45, "mean_tensile_stress_in_plane_GPa": 1.1, "mean_bond_lengths_A": {"Ga–Sb": 2.658}, "band_gap_eV": {"HSE06": 0.627, "HSE06 with spin–orbit coupling": 0.438}, "HSE06_valleys_above_conduction_edge_eV": {"Γ": [0.0], "L": [0.21, 0.21, 0.34, 0.34], "Δ": [0.67, 0.67, 0.71], "X": [0.72, 0.72, 0.75]}, "r2SCAN_splitting_of_top_two_valence_bands_eV": 0.076, "structure_before_relaxing": {"cell_A": [[4.36, 0.0, 0.0], [0.0, 6.166, 0.0], [0.0, 0.0, 4.296]], "symbols": ["Ga", "Sb", "Ga", "Sb"], "positions_A": [[0.0, 0.0, 1.074], [0.0, 1.542, 3.222], [2.18, 3.083, 3.222], [2.18, 4.624, 1.074]]}, "structure_after_relaxing": {"cell_A": [[4.36, 0.0, 0.0], [0.0, 6.166, 0.0], [0.0, 0.0, 4.3]], "symbols": ["Ga", "Sb", "Ga", "Sb"], "positions_A": [[-0.0, -0.006, 1.075], [-0.0, 1.547, 3.225], [2.18, 3.077, 3.225], [2.18, 4.63, 1.075]]}}, "second_layer": {"material": "ZnTe", "cell": "four atoms", "unstrained_a_by_Vegards_law_A": 6.087, "mean_strain_in_plane_percent": 1.3, "strain_along_growth_axis_percent": -0.92, "mean_tensile_stress_in_plane_GPa": 1.2, "mean_bond_lengths_A": {"Zn–Te": 2.651}, "band_gap_eV": {"HSE06": 2.077, "HSE06 with spin–orbit coupling": 1.841}, "HSE06_valleys_above_conduction_edge_eV": {"Γ": [0.0], "L": [0.39, 0.39, 0.56, 0.56], "Δ": [0.8, 0.8, 0.83], "X": [0.86, 0.86, 0.81]}, "r2SCAN_splitting_of_top_two_valence_bands_eV": 0.102, "structure_before_relaxing": {"cell_A": [[4.36, 0.0, 0.0], [0.0, 6.166, 0.0], [0.0, 0.0, 4.271]], "symbols": ["Zn", "Te", "Zn", "Te"], "positions_A": [[0.0, 0.0, 1.068], [0.0, 1.542, 3.203], [2.18, 3.083, 3.203], [2.18, 4.624, 1.068]]}, "structure_after_relaxing": {"cell_A": [[4.36, 0.0, 0.0], [0.0, 6.166, 0.0], [0.0, 0.0, 4.265]], "symbols": ["Zn", "Te", "Zn", "Te"], "positions_A": [[0.0, -0.011, 1.066], [-0.0, 1.553, 3.199], [2.18, 3.072, 3.199], [2.18, 4.636, 1.066]]}}, "superlattice_before_relaxing": {"cell_A": [[4.36, 0.0, 0.0], [0.0, 6.166, 0.0], [0.0, 0.0, 34.26]], "symbols": ["Ga", "Sb", "Ga", "Sb", "Ga", "Sb", "Ga", "Sb", "Ga", "Sb", "Ga", "Sb", "Ga", "Sb", "Ga", "Sb", "Zn", "Te", "Zn", "Te", "Zn", "Te", "Zn", "Te", "Zn", "Te", "Zn", "Te", "Zn", "Te", "Zn", "Te"], "positions_A": [[0.0, 6.16, 1.075], [0.0, 1.547, 3.225], [2.18, 3.077, 3.225], [2.18, 4.63, 1.075], [0.0, 6.16, 5.375], [0.0, 1.547, 7.526], [2.18, 3.077, 7.526], [2.18, 4.63, 5.375], [0.0, 6.16, 9.676], [0.0, 1.547, 11.826], [2.18, 3.077, 11.826], [2.18, 4.63, 9.676], [0.0, 6.16, 13.976], [0.0, 1.547, 16.126], [2.18, 3.077, 16.126], [2.18, 4.63, 13.976], [0.0, 6.155, 18.267], [0.0, 1.553, 20.4], [2.18, 3.072, 20.4], [2.18, 4.636, 18.267], [0.0, 6.155, 22.532], [0.0, 1.553, 24.664], [2.18, 3.072, 24.664], [2.18, 4.636, 22.532], [0.0, 6.155, 26.797], [0.0, 1.553, 28.929], [2.18, 3.072, 28.929], [2.18, 4.636, 26.797], [0.0, 6.155, 31.061], [0.0, 1.553, 33.194], [2.18, 3.072, 33.194], [2.18, 4.636, 31.061]]}, "superlattice_after_relaxing": {"cell_A": [[4.36, 0.0, 0.0], [0.0, 6.166, 0.0], [0.0, 0.0, 34.26]], "symbols": ["Ga", "Sb", "Ga", "Sb", "Ga", "Sb", "Ga", "Sb", "Ga", "Sb", "Ga", "Sb", "Ga", "Sb", "Ga", "Sb", "Zn", "Te", "Zn", "Te", "Zn", "Te", "Zn", "Te", "Zn", "Te", "Zn", "Te", "Zn", "Te", "Zn", "Te"], "positions_A": [[-0.0, 6.148, 1.147], [-0.0, 1.62, 3.226], [2.18, 3.152, 3.231], [2.18, 4.642, 1.048], [-0.0, 6.22, 5.371], [-0.0, 1.607, 7.521], [2.18, 3.136, 7.532], [2.18, 4.691, 5.385], [0.0, 6.22, 9.67], [0.0, 1.608, 11.817], [2.18, 3.137, 11.83], [2.18, 4.69, 9.68], [0.0, 6.234, 13.972], [0.0, 1.559, 16.154], [2.18, 3.065, 16.057], [2.18, 4.703, 13.976], [0.0, 6.147, 18.227], [0.0, 1.487, 20.41], [2.18, 3.002, 20.406], [2.18, 4.591, 18.279], [0.0, 6.103, 22.539], [-0.0, 1.503, 24.67], [2.18, 3.023, 24.658], [2.18, 4.583, 22.525], [-0.0, 6.108, 26.803], [-0.0, 1.501, 28.936], [2.18, 3.021, 28.917], [2.18, 4.588, 26.789], [-0.0, 6.086, 31.058], [-0.0, 1.509, 33.184], [2.18, 3.066, 33.233], [2.18, 4.571, 31.05]]}, "run_times": ["r²SCAN+rVV10 relaxation of a strained layer in VASP, 2 runs (4 atoms): 134 to 141 s each on 16 vCPUs (AMD EPYC).", "r²SCAN and HSE06 levels of a strained layer in VASP, 2 runs (4 atoms): 150 to 162 s each on 16 vCPUs (AMD EPYC).", "r²SCAN levels of a strained layer, without and with spin–orbit coupling, in VASP, 2 runs (4 atoms): 48 to 60 s each on 16 vCPUs (AMD EPYC).", "r²SCAN relaxation of the superlattice in VASP (32 atoms): 725 s on 16 vCPUs (AMD EPYC)."]}